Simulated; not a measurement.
{"formula": "Sc2Pd9Bi", "space_group": "P4/mmm", "property": "relaxed structure and formation energy", "method": {"name": "r²SCAN", "program": "dft", "known_error": "On alloys and other crystals with few anions or none in our tests, it missed measured formation enthalpies by 0.05 eV per atom and volumes by 1.5% on average. Its competing phases and elements may have used any of our builds. Put on one zero, their energies agreed within 0.13 meV per atom in nine of ten, but about one magnetic run in fifty ended in another state."}, "notes": ["A learned potential took the relaxation's first steps, and DFT finished it. No distortion of lower symmetry was looked for, except any that an order of spins or orbitals brings, so the crystal may be unstable against one.", "The values with spin–orbit coupling rest on a further run, with no atom moved. All the others leave it out. In our tests on four compounds of Pb, formation energies lay 0.12 eV per atom below measured enthalpies on average without the coupling, and 0.03 below with it.", "The hull is built from a list of measured and predicted phases of these elements, in the same method. Most of those were relaxed by a learned potential and then loosely by DFT, which in a few left the potential's cell as it was.", "In our tests the cohesive energies of 22 transition metals missed by 0.4 eV per atom on average, and a compound carries its elements' errors in proportion.", "Without spin–orbit coupling, which lowers free atoms of Tl, Pb, Bi and Po, the cohesive energy is too high.", "The states at the Fermi level are averaged over about 0.1 eV.", "A label such as Pd1 counts that element's sites, in the structure's order.", "The formation energy is relative to hcp Sc (ferromagnetic in r²SCAN, unlike the real metal; the moments lower that metal by about 40 meV per Sc atom), fcc Pd (ferromagnetic in r²SCAN, unlike the real metal; the moments lower that metal by about 10 meV per Pd atom) and rhombohedral Bi.", "Our list of phases has no other structure of this formula, so none was compared."], "values": {"formation_energy_eV_per_atom": -0.668, "energy_above_hull_meV_per_atom": 0, "cohesive_energy_eV_per_atom": 4.6, "band_gap_eV": 0.0, "states_at_fermi_level_per_eV_per_atom": 0.19, "unenhanced_sommerfeld_coefficient_mJ_per_K2_per_mol_of_atoms": 0.45, "density_g_per_cm3": 10.75, "volume_Å3_per_atom": 16.18, "magnetic_order": "none", "formation_energy_with_spin_orbit_eV_per_atom": -0.647, "band_gap_with_spin_orbit_eV": 0.0, "states_at_fermi_level_with_spin_orbit_per_eV_per_atom": 0.2, "dimensions_of_bonding": 3, "is_polar": false, "nearest_neighbours_Å": {"Sc–Pd": 2.78, "Pd–Pd": 2.79, "Pd–Bi": 2.84}, "neighbours": {"Sc": "12 Pd (4 at 2.78 and 8 at 2.84 Å) [cuboctahedron]", "Pd1": "4 Bi at 2.84 Å and 8 Pd at 2.90 Å [cuboctahedron]", "Pd2": "4 Sc at 2.78 Å and 8 Pd (4 at 2.83 and 4 at 2.84 Å) [cuboctahedron]", "Pd3": "8 Pd (4 at 2.79 and 4 at 2.83 Å) and 4 Sc at 2.84 Å [cuboctahedron]", "Pd4": "8 Pd (2 at 2.79, 4 at 2.84 and 2 at 2.90 Å), 2 Sc at 2.84 Å and 2 Bi at 2.90 Å [cuboctahedron]", "Bi": "12 Pd (4 at 2.84 and 8 at 2.90 Å) [cuboctahedron]"}, "shortest_distances_of_other_pairs_Å": {"Sc–Sc": 3.86}, "lowest_mixture_of_other_formulas": [{"formula": "Sc3Pd12Bi", "space_group": "P4/mmm", "share_of_atoms": 0.667, "formation_energy_eV_per_atom": -0.717, "structure_is_from": "Alexandria"}, {"formula": "ScPd6Bi", "space_group": "P4/mmm", "share_of_atoms": 0.333, "formation_energy_eV_per_atom": -0.564, "structure_is_from": "Alexandria"}], "energy_above_that_mixture_meV_per_atom": -2}, "structure": {"cell": {"a": 4.012, "c": 12.062}, "sites": [["Sc", "2g", 0, 0, 0.34], ["Pd", "1c", 0.5, 0.5, 0], ["Pd", "2e", 0, 0.5, 0.5], ["Pd", "2h", 0.5, 0.5, 0.3347], ["Pd", "4i", 0, 0.5, 0.1739], ["Bi", "1a", 0, 0, 0]], "relaxed_in": "r²SCAN", "before_relaxation": {"source": "a calculated one from the Alexandria database", "space_group": "P4/mmm", "cell": {"a": 4.048, "c": 12.167}, "sites": [["Sc", "2g", 0, 0, 0.3404], ["Pd", "1c", 0.5, 0.5, 0], ["Pd", "2e", 0, 0.5, 0.5], ["Pd", "2h", 0.5, 0.5, 0.3349], ["Pd", "4i", 0, 0.5, 0.174], ["Bi", "1a", 0, 0, 0]]}}, "notes_on_the_results": {"notes": ["The relaxed crystal is itself among the listed phases, one from Alexandria.", "No lower state came from starting with parallel spins."]}, "run_times": {"relaxation_and_ground_state": ["The learned potential PET-MAD, first guess at the structure, which DFT may not use (12 atoms): 11 s on 4 vCPUs (AMD EPYC).", "r²SCAN single point, 5 runs (12 atoms): from 8 s (144 k-points, light settings) to 19 s (432 k-points) on 4 vCPUs (AMD EPYC), summing to 73 s.", "r²SCAN relaxation (12 atoms, 243 k-points, 5 steps): 10 s on 16 vCPUs (AMD EPYC).", "r²SCAN single point with band energies (12 atoms, 256 k-points, bands at 115 k-points): 13 s on 16 vCPUs (AMD EPYC).", "r²SCAN single point with density of states (12 atoms, 147 k-points, 1,176-point k-mesh for the density of states): 10 s on 16 vCPUs (AMD EPYC).", "r²SCAN+SOC single point with density of states (12 atoms, 147 k-points, 1,176-point k-mesh for the density of states): 32 s on 16 vCPUs (AMD EPYC).", "Together these used 23 vCPU-minutes."]}}